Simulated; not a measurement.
{"formula": "RbKRh2O4", "space_group": "P-6m2", "property": "relaxed structure and formation energy", "method": {"name": "r²SCAN", "program": "dft", "known_error": "On oxides and halides in our tests, it missed measured formation enthalpies by 0.07 eV per atom and volumes by 1% on average. Its competing phases and elements may have used any of our builds. Put on one zero, their energies agreed within 0.13 meV per atom in nine of ten, but about one magnetic run in fifty ended in another state."}, "notes": ["A learned potential took the relaxation's first steps, and DFT finished it. No distortion of lower symmetry was looked for, except any that an order of spins or orbitals brings, so the crystal may be unstable against one.", "The hull is built from a list of measured and predicted phases of these elements, in the same method. Most of those were relaxed by a learned potential and then loosely by DFT, which in a few left the potential's cell as it was.", "In our tests the cohesive energies of 22 transition metals missed by 0.4 eV per atom on average, and a compound carries its elements' errors in proportion.", "A label such as O1 counts that element's sites, in the structure's order.", "The formation energy is relative to bcc Rb, bcc K, fcc Rh and O₂ molecules.", "Our list of phases has no other structure of this formula, so none was compared.", "In our tests on compounds of Rh, Ir, Pd, Pt or Au with oxygen or a halogen, the gap in r²SCAN was typically 30 to 50% narrower than HSE06's, which may itself be too wide."], "values": {"formation_energy_eV_per_atom": -1.232, "energy_above_hull_meV_per_atom": 4, "cohesive_energy_eV_per_atom": 4.21, "band_gap_eV": 1.72, "gap_is_direct": false, "least_direct_gap_eV": 2.05, "density_g_per_cm3": 6.29, "volume_Å3_per_atom": 13.02, "magnetic_order": "none", "dimensions_of_bonding": 3, "is_polar": false, "nearest_neighbours_Å": {"Rh–O": 2.09, "K–O": 2.64, "Rb–O": 2.75}, "neighbours": {"Rb": "6 O at 2.75 Å [distorted RbO₆ trigonal prism]", "K": "6 O at 2.64 Å [KO₆ trigonal prism]", "Rh": "6 O at 2.09 Å [RhO₆ octahedron, angles 79 to 101°]", "O1": "3 Rh at 2.09 Å and 3 K at 2.64 Å", "O2": "3 Rh at 2.09 Å and 3 Rb at 2.75 Å"}, "shortest_distances_of_other_pairs_Å": {"Rb–Rb": 3.21, "K–K": 3.21, "Rh–Rh": 3.21, "K–Rh": 3.39, "Rb–Rh": 3.52}, "lowest_mixture_of_other_formulas": [{"formula": "KRhO2", "space_group": "R-3m", "share_of_atoms": 0.5, "formation_energy_eV_per_atom": -1.278, "structure_is_by_analogy": true}, {"formula": "Rb2Rh3O6", "space_group": "C2/m", "share_of_atoms": 0.275, "formation_energy_eV_per_atom": -1.195, "structure_is_from": "Alexandria"}, {"formula": "Rb3Rh2O4", "space_group": "Cmcm", "share_of_atoms": 0.225, "formation_energy_eV_per_atom": -1.19, "structure_is_by_analogy": true}], "energy_above_that_mixture_meV_per_atom": 4}, "structure": {"cell": {"a": 3.214, "c": 11.641}, "sites": [["Rb", "1a", 0, 0, 0], ["K", "1d", "1/3", "2/3", 0.5], ["Rh", "2i", "2/3", "1/3", 0.2566], ["O", "2g", 0, 0, 0.3389], ["O", "2h", "1/3", "2/3", 0.1748]], "relaxed_in": "r²SCAN", "before_relaxation": {"source": "a calculated one from the Open Quantum Materials Database", "space_group": "P-6m2", "cell": {"a": 3.239, "c": 11.456}, "sites": [["Rb", "1a", 0, 0, 0], ["K", "1d", "1/3", "2/3", 0.5], ["Rh", "2i", "2/3", "1/3", 0.2563], ["O", "2g", 0, 0, 0.3396], ["O", "2h", "1/3", "2/3", 0.1739]]}}, "notes_on_the_results": {"notes": ["Through its 6 O, Rh shares edges with 6 Rh. That count leaves out Rb and K.", "No moments survive from a start with parallel spins.", "The band gap is indirect, from a point near k = (0.1, 0, 0) to a point near k = (0.31, 0, 0). The least direct gap lies at a point near k = (0.24, 0, 0). Here k is in the reciprocal axes of the conventional cell."]}, "run_times": {"relaxation_and_ground_state": ["The learned potential PET-MAD, first guess at the structure, which DFT may not use (8 atoms): 14 s on 4 vCPUs (AMD EPYC).", "r²SCAN single point, 2 runs (8 atoms): 13 s (98 k-points, spin-polarised) and 19 s (576 k-points) on 4 vCPUs (Intel Xeon).", "r²SCAN relaxation (8 atoms, 98 k-points, 6 steps): 11 s on 4 vCPUs (Intel Xeon).", "r²SCAN single point with band energies, 2 runs (8 atoms, 98 k-points): 11 s (bands at 30 k-points) and 17 s (bands at 80 k-points) on 4 vCPUs (Intel Xeon).", "Together these used 5.7 vCPU-minutes."]}}